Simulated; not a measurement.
{"formula": "MgGe2O5", "space_group": "P-1", "property": "point defect", "of": {"defect": "Cl on O's site", "site": ["O", "2i", 0.3122, 0.359, 0.6218]}, "method": {"name": "r²SCAN supercell at one k-point, searched from several starting structures in PBEsol, relaxed in VASP, given its energies by single points in our DFT code, corrected for its size, and set against HSE06's band edges", "program": "VASP 6.6.1 for the supercells' structures, with our DFT code for their energies, our DFT code for the band edges and the permittivity, and pydefect 0.10.1 for the correction", "known_error": "Twenty donors' levels were 0.15 eV from measured ones on average, but the seven deeper than 0.1 eV were 0.4 off and the worst 1.4; formation energies were 0.5 eV off for Schottky and Frenkel pairs, nearly all in halides, and a like calculation of neutral oxygen vacancies was 0.8 eV off. All those tests but the oxygen vacancies' had VASP's energies for the supercells, and not our DFT code's. The cells weren't relaxed again in our DFT code, which would usually change the energies only slightly."}, "notes": ["The remaining notes are on the crystal's structure and ground state.", "The gap in r²SCAN is typically 20 to 30% too narrow, by our tests."], "caution": "Some of these results are doubtful; see the notes after them.", "values": {"host_band_gap_eV": 4.66, "stable_charges": null, "transition_levels": [{"charges": "+1/0", "above_valence_band_eV": null, "below_conduction_band_eV": null}, {"charges": "0/-1", "above_valence_band_eV": null, "below_conduction_band_eV": null}], "formation_energy_with_fermi_level_at_valence_band_top_eV": {"+1": -0.92, "0": null, "-1": 8.34}, "formation_energy_with_fermi_level_in_mid_gap_eV": 1.41, "growth_for_these_energies": {"favours_the_defect": "most", "chemical_potentials_from_elements_at_0_K_eV": {"Cl": -1.46, "O": -2.73}, "in_equilibrium_with": ["the phases into which the crystal would decompose, in its place", "elemental Ge", "solid GeO₂ from the Materials Project", "solid MgGeO₃ from the Materials Project", "solid MgCl₂ from the Materials Project"]}, "unpaired_electrons": {"+1": 0, "0": 1, "-1": 0}}, "structure": {"cell": {"a": 5.081, "b": 5.491, "c": 6.727, "alpha": 105.87, "beta": 97.64, "gamma": 111.55}, "sites": [["Mg", "2i", 0.3628, 0.7321, 0.2604], ["Ge", "1a", 0, 0, 0], ["Ge", "1b", 0, 0, 0.5], ["Ge", "2i", 0.3083, 0.678, 0.7593], ["O", "2i", 0.0087, 0.356, 0.1507], ["O", "2i", 0.1215, 0.9542, 0.2504], ["O", "2i", 0.2847, 0.8559, 0.5776], ["O", "2i", 0.3122, 0.359, 0.6218], ["O", "2i", 0.408, 0.1965, 0.0045]], "relaxed_in": "r²SCAN", "starting_structure": "a guess, made by putting other elements into another crystal's structure, and relaxing or resizing it with learned potentials"}, "ground_state": {"method": "r²SCAN", "program": "our DFT code", "energy_above_hull_meV_per_atom": 33, "magnetic_order": "none"}, "notes_on_the_results": {"notes": ["Charges from +1 to −1 were calculated, in a supercell of 80 atoms whose images lie 9.6 Å apart. There, at one mean-value k-point, away from Γ, VASP relaxed 13 defect structures with PBEsol, and then, with r²SCAN, the best at each charge that the defect held. A relaxation stops, often at its first step in the second functional, once it is predicted to gain under 4 meV more in the first or 8 meV in the second, and that gain is counted. One that runs out of steps may have up to 50 meV left. The size correction (after Kumagai and Oba) uses a static permittivity of 10.5 to 12.9 by axis. Of three sites it is on the one that is lowest at a charge of +1, by 0.16 and 0.95 eV in PBEsol. Its other charges were started only there, and on another site its levels may differ. Of the five sites that O has, only three were calculated.", "Aligned by the mean electrostatic potential, HSE06's valence-band top lies 0.89 eV below r²SCAN's, and its conduction-band bottom 0.30 eV above r²SCAN's, whose gap is 3.48 eV with the supercell's settings. Unless it is said below, a deep level stays put while those edges move, so its depth changes by that edge's shift.", "The formation energies and levels are from single points in our DFT code with r²SCAN, at the same k-point, on the structures that VASP relaxed: the perfect cell's and the defect's at charges of +1 and −1, and also as the trapped electron distorts it. The elements' energies are our DFT code's too, as the chemical potentials are. The structures, the spins and the orbitals that decide which states count are VASP's. So are r²SCAN's own gap and band edges above.", "At a charge of +1, it has 2 Ge at 2.20 to 2.41 Å and 1 Mg at 2.34 Å, where O had 2 Ge at 1.75 to 1.88 Å and 1 Mg at 2.02 Å, and lies 0.4 Å off the site. At a charge of −1, it has 2 Ge at 2.13 to 2.57 Å and 1 Mg at 2.34 Å, where O had 2 Ge at 1.75 to 1.88 Å and 1 Mg at 2.02 Å, and lies 0.3 Å off the site. At a charge of 0 the defect has the localised electron. 37% of its orbital is on one Ge, with 27% in all on three O and 6% on one Cl nearby. The Ge's 5 bonds to O, of 1.82 to 1.97 Å, lengthen by between 0.03 and 0.26 Å, and its bond to Cl, of 2.41 Å, lengthens by 0.09 Å.", "These energies put the crystal 33 meV per atom above its competing phases of other formulas, so it is taken as level with them, which narrows the chemical potentials' range or fixes them.", "At a charge of −1 the extra electrons spread widely from each of the search's usual starting structures that settled in PBEsol, whose conduction band lies too low. So four distorted starting structures were relaxed again at a k-point where that band lies 0.69 eV higher. The lowest structure that kept those electrons localised was relaxed in r²SCAN at the usual k-point, and kept them there too.", "These further numbers aren't settled. The distortion that traps the electron costs 1.61 eV, so that its light would peak at 3.01 eV.", "At a charge of 0 the electron is loosely trapped. In our tests such ones came out up to 1.1 eV deeper than in HSE06, so that charge's energy and levels aren't settled.", "These numbers aren't settled, and are only for information. The charges that came out stable are +1, 0 and −1. With the Fermi level at the valence-band top, the formation energy came out at 3.69 eV at a charge of 0. A localised carrier's energy is from an orbital of the distorted cell without it, and moves with its band edge from r²SCAN to HSE06. Counted from the valence-band top, the runs put the level (+1/0) at 4.62 eV and the level (0/−1) at 4.64 eV.", "Cl₂ and O₂ are taken as no richer than at 1000 K and 1 bar, and all else is at 0 K. With the Fermi level less than 0.92 eV above the valence-band top its energy is below zero, so it would form until it had pushed the Fermi level back. The supercell's shape and volume were held, and the strain around this Cl reaches its images, so the formation energies may be too high or too low.", "Only the nearest neighbours are listed, so longer bonds may be left out. HSE06 often makes so wide a gap too narrow, by a few tenths of an eV or, in the widest, by over 2 eV, so levels may lie further from one edge or both than is given, and one just inside the true gap may be missed. The edges' error also passes into the formation energies of charged states, and of those with a shallow or localised carrier.", "The remaining notes are on the crystal's structure and ground state.", "Learned potentials relaxed some other structures of this formula and put them higher, and DFT didn't calculate them, so one may still be lower."]}, "run_times": {"this_property": ["Our DFT code, r²SCAN single point (16 atoms, 60 k-points): 7 s on 4 vCPUs (AMD EPYC).", "Our DFT code, HSE06 single point with band energies (16 atoms, 48 k-points, bands at 1 k-point): 63 s on 16 vCPUs (AMD EPYC).", "Our DFT code, r²SCAN single point with band energies (16 atoms, 120 k-points, bands at 4 k-points): 7 s on 16 vCPUs (AMD EPYC).", "Our DFT code, r²SCAN DFPT Γ-point phonons, permittivity and Born charges with their ground state (16 atoms, 60 k-points, further k-points of its own for the field's response): 37 s on 16 vCPUs (AMD EPYC).", "pydefect, finite-size charge corrections, 20 runs: 2 to 4 s each on 4 vCPUs, summing to 54 s.", "Our DFT code, r²SCAN single point, 4 runs (80 atoms, 1 k-point): from 15 s to 32 s (charged cell) on 4 vCPUs (Intel Xeon), summing to 1.7 min.", "Our DFT code, r²SCAN single point with band energies (16 atoms, 120 k-points, bands at 15 k-points): 75 s on 4 vCPUs (Intel Xeon).", "Its runs, timed or not, include those on the perfect crystal, and any on an element, but not those behind its hull of competing phases."]}}